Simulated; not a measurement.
{"formula": "Tl2Zn2CrSe4", "space_group": "C2/m", "property": "band gap", "method": {"name": "HSE06, without phonons or spin–orbit coupling, but for the values that name the coupling", "program": "dft", "known_error": "In our tests on 44 magnetic insulators of 3d metals, HSE06 missed the measured gap, mostly an edge of absorption, by 0.7 eV on average, and was usually too wide."}, "notes": ["Whether the gap is direct is judged in the zone of the magnetic cell, which is twice as large as the crystal's primitive cell and folds its bands.", "HSE06 can open a false gap in a magnetic chalcogenide, pnictide or intermetallic compound of V, Cr, Fe, Co or Ni that is really a metal, or make a real gap far too wide: in one of our tests three times the measured one.", "That is with the moments along c, and is only an estimate, since a magnet's band edges may be other states in the two methods.", "The remaining notes are on the crystal's structure and ground state.", "r²SCAN+rVV10 can choose the wrong magnetic order, or give one to a crystal that really has none."], "values": {"band_gap_eV": 1.6, "gap_type": "indirect", "least_direct_gap_eV": 2.12, "band_gap_with_spin_orbit_eV": 1.46}, "structure": {"cell": {"a": 15.843, "b": 3.862, "c": 7.486, "beta": 107.36}, "sites": [["Tl", "4i", 0.1218, 0, 0.5333], ["Zn", "4i", 0.3285, 0, 0.0114], ["Cr", "2a", 0, 0, 0], ["Se", "4i", 0.2165, 0, 0.1984], ["Se", "4i", 0.4797, 0, 0.2138]], "relaxed_in": "r²SCAN+rVV10", "starting_structure": "a calculated one from the Alexandria database"}, "ground_state": {"method": "r²SCAN+rVV10", "program": "dft", "energy_above_hull_meV_per_atom": 55, "band_gap_eV": 0.95, "band_gap_with_spin_orbit_eV": 0.81, "magnetic_order": "antiferromagnetic"}, "notes_on_the_results": {"notes": ["The gap with spin–orbit coupling is HSE06's, less the 0.14 eV that the coupling takes from the gap in r²SCAN+rVV10 on this structure."]}, "run_times": {"this_property": ["HSE06 single point with band energies (18 atoms, 24 k-points, bands at 5 k-points, spin-polarised): 49 s on 16 vCPUs (AMD EPYC)."]}}